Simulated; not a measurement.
{"formula": "Ir5Zn2GeB2", "space_group": "P4/mbm", "property": "electric field gradients and quadrupole couplings", "method": {"name": "r²SCAN", "program": "dft", "known_error": "These runs use's own PAW data, which differ from the ground state's."}, "notes": ["The gradients are for atoms at rest. Vzz is the tensor's principal value of largest size. A coupling is the size of eQVzz/h, for the isotope's tabulated quadrupole moment Q (Stone, IAEA, INDC(NDS)-0833, 2021). A site's number counts its element's sites in the structure's order.", "Spin–orbit coupling is left out, which can move the gradients at and beside Ir. In our tests it moved some heavy elements' by next to nothing, and Bi's in Bi₂Se₃ by over half."], "caution": "Some of these results are doubtful; see the notes after them.", "structure": {"cell": {"a": 9.382, "c": 2.883}, "sites": [["Ir", "2c", 0, 0.5, 0.5], ["Ir", "8j", 0.0794, 0.2095, 0.5], ["Zn", "4g", 0.1742, 0.6742, 0], ["Ge", "2a", 0, 0, 0], ["B", "4g", 0.3738, 0.8738, 0]], "relaxed_in": "r²SCAN", "starting_structure": "a calculated one from the Alexandria database"}, "values": {"sites": {"Ir1": {"Vzz_1e21_V_per_m2": 7.98, "asymmetry": 0.43, "Vzz_axis": "at right angles to c", "isotope": "191Ir", "quadrupole_coupling_size_MHz": 157, "highest_NQR_line_MHz": 81.0}, "Ir2": {"Vzz_1e21_V_per_m2": 4.9, "asymmetry": 0.18, "Vzz_axis": "at right angles to c", "isotope": "191Ir", "quadrupole_coupling_size_MHz": 96.6, "highest_NQR_line_MHz": 48.6}, "Zn": {"Vzz_1e21_V_per_m2": 2.92, "asymmetry": 0.52, "isotope": "67Zn", "quadrupole_coupling_size_MHz": 8.62, "highest_NQR_line_MHz": 2.47}, "Ge": {"Vzz_1e21_V_per_m2": 9.28, "asymmetry": 0.0, "isotope": "73Ge", "quadrupole_coupling_size_MHz": 44.0, "highest_NQR_line_MHz": 7.33}, "B": {"Vzz_1e21_V_per_m2": 0.35, "asymmetry": 0.47, "isotope": "11B", "quadrupole_coupling_size_MHz": 0.348, "highest_NQR_line_MHz": 0.18}}}, "ground_state": {"method": "r²SCAN", "program": "dft", "energy_above_hull_meV_per_atom": 37, "magnetic_order": "none"}, "notes_on_the_results": {"notes": ["At Ir1, a coarser mesh of k-points changes the gradient by 8%.", "At Ir2, a coarser mesh of k-points changes the gradient by 13%.", "By Löwdin's projections in the DFT code, Ir1's d orbitals hold 8.03 electrons, and dxy + dx²−y² − (dxz + dyz)/2 − dz² is −0.42, with z along the axis of Vzz; Ir2's d orbitals hold 8.11 electrons, and dxy + dx²−y² − (dxz + dyz)/2 − dz² is −0.32, with z along the axis of Vzz. These counts move charge from anions to cations, so they compare only between sites with like neighbours, and to about 0.03 electron. A positive imbalance makes Vzz more positive, but uneven p orbitals, which aren't counted, often outweigh it.", "The gradient at Ir1 and Ir2 is less sure than the known error says.", "At Zn, Ge and B, a coarser mesh of k-points may change the gradient by up to a quarter, or by 0.04 × 10²¹ V/m² where it is small."]}, "run_times": {"this_property": ["r²SCAN single point with electric field gradients (20 atoms, 750 k-points): 38 s on 4 vCPUs (AMD EPYC).", "r²SCAN single point with electric field gradients on a coarser k-mesh as a check (20 atoms, 352 k-points): 72 s on 4 vCPUs (Intel Xeon).", "r²SCAN single point (20 atoms, 352 k-points): 29 s on 16 vCPUs (Intel Xeon).", "Together these used 15 vCPU-minutes."]}}